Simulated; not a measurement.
{"formula": "Ba3CuAg", "space_group": "C2/m", "property": "orbital make-up of the electronic states", "method": {"name": "r²SCAN+rVV10, with Löwdin's projections of the states", "program": "our DFT code", "known_error": "In our tests on 61 crystals, our DFT code and VASP agreed within 0.05 eV on a centre and 1 point on a share nine times in ten, but another choice of orbitals often changes a share by 10 to 60% of itself, and typically moves a centre by 0.1 eV, or by 0.3 for an early metal's d and 0.7 for a metal's p."}, "notes": ["Our DFT code projects the states on free atoms' orbitals, made orthogonal by Löwdin's method, and our own script averages over energy, so counts and shares are approximate.", "A shell's centre is the mean energy of the middle 80% of its filled states, over all its element's atoms, and its marks are the means around their 10% and 90% points. Its count includes its share of the bonds, so a formally empty shell has one too.", "Energies are from the Fermi level, and states are counted down to −12 eV, or −17 for Ba 5p. A shell may have gaps between its marks, so its centre is a mean and needn't be a level. Weight in a distant band can pull a mark far out, and the centre too.", "Densities of states are of both spins, and are converged to about 5%, except beside narrow peaks and in dips. Those at the Fermi level are averaged over about 0.1 eV, so beside a steep edge they take in its tail.", "The rest of the states lies in shells that aren't named, such as most elements' outer s, or in no orbital, as between the atoms. Most metals' empty p shells aren't projected on, so their neighbours' counts and shares take in part of that weight.", "The empty d shell of Ba is projected on for the shares, and not for the counts.", "The d shell of Ba is wide enough to take in part of the neighbours' states, so its weight at the Fermi level can be too high.", "These states are calculated without spin–orbit coupling, which would split Ba 5p.", "The remaining notes are on the crystal's structure and ground state.", "r²SCAN+rVV10 can give a metal moments that are too large, or that the real one lacks, and can choose the wrong order."], "caution": "The crystal's structure or ground state is in some doubt; see the notes after the results.", "structure": {"cell": {"a": 19.041, "b": 4.4, "c": 9.966, "beta": 101.28}, "sites": [["Ba", "4i", 0.0602, 0, 0.3411], ["Ba", "4i", 0.2224, 0, 0.7015], ["Ba", "4i", 0.3974, 0, 0.0435], ["Cu", "4i", 0.2322, 0, 0.0332], ["Ag", "4i", 0.4287, 0, 0.3978]], "relaxed_in": "r²SCAN+rVV10", "starting_structure": "a calculated one from the Alexandria database"}, "values": {"filled_shells": {"Ba 5p": {"electrons_per_atom": 6.0, "centre_eV": -14.42, "lower_mark_eV": -14.6, "upper_mark_eV": -14.2}, "Cu 3d": {"electrons_per_atom": 9.9, "centre_eV": -3.03, "lower_mark_eV": -3.6, "upper_mark_eV": -2.4}, "Ag 4d": {"electrons_per_atom": 9.9, "centre_eV": -4.92, "lower_mark_eV": -5.2, "upper_mark_eV": -4.6}}, "states_at_the_fermi_level_per_eV_per_atom": 0.81, "mean_states_per_eV_per_atom_in_ranges_from_the_fermi_level": {"−1.5 to 0 eV": 0.57, "−0.3 to 0 eV": 0.79, "0 to 0.3 eV": 0.88, "0 to 1.5 eV": 1.23}, "shares_at_the_fermi_level_percent": {"Ba 5d": 72, "Cu 3d": 1, "Ag 4d": 1, "the rest": 26}, "states_at_the_fermi_level_per_eV_per_atom_of_its_element": {"Ba 5d": 0.97, "Cu 3d": 0.047, "Ag 4d": 0.023}}, "ground_state": {"method": "r²SCAN+rVV10", "program": "our DFT code", "energy_above_hull_meV_per_atom": 30, "magnetic_order": "ferromagnetic", "kind_of_order_is_decided_in_this_method": false}, "notes_on_the_results": {"notes": ["Within 1.5 eV of the Fermi level the density of states, per eV and atom and averaged over about 0.1 eV, is highest (1.55) at the upper end of that range. Within 1.5 eV of the Fermi level it is lowest (0.31) at the lower end of that range.", "The remaining notes are on the crystal's structure and ground state.", "The magnetic order is undecided, since no order with opposed spins was tried."]}, "run_times": {"this_property": ["Our DFT code, r²SCAN+rVV10 single point with density of states, 2 runs (10 atoms, 256 k-points, 1,575-point k-mesh for the density of states, spin-polarised): 14 to 17 min each on 16 vCPUs (AMD EPYC).", "Of these, the runs added for the analysis of the shells (methods run: r²SCAN+rVV10) used 4.6 vCPU-hours.", "Of these, the runs added for the analysis of the Fermi level (methods run: r²SCAN+rVV10) used 3.6 vCPU-hours.", "A calculation may also rest on runs that weren't added for it."]}}